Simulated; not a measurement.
{"formula": "HfSe", "space_group": "P-6m2", "property": "phonon-limited electrical resistivity", "method": {"name": "An attempt at harmonic phonons and their coupling to the electrons by linear response in PBEsol, with spin–orbit coupling, and then at the Boltzmann equation, whose result our own script scales to the converged plasma energy", "program": "dft"}, "notes": ["The second relaxation has no spin–orbit coupling.", "It's in PBEsol since we don't run r²SCAN's linear response with spin–orbit coupling."], "caution": "Some of these results are doubtful; see the notes after them.", "structure": {"cell": {"a": 3.515, "c": 3.613}, "sites": [["Hf", "1a", 0, 0, 0], ["Se", "1d", "1/3", "2/3", 0.5]], "relaxed_in": "r²SCAN", "starting_structure": "a calculated one from the Alexandria database"}, "values": {"resistivity_300K_microohm_cm": null}, "ground_state": {"method": "r²SCAN", "program": "dft", "energy_above_hull_meV_per_atom": 0, "magnetic_order": "none"}, "notes_on_the_results": {"notes": ["No value is given. It is a semimetal or a poor metal, with a plasma energy of 0.5 eV in PBEsol, whose few carriers depend too much on the functional and the mesh.", "The run's numbers follow all the same. They may be far off.", "The DFT code relaxed the crystal again in PBEsol, where its volume is 2.8% smaller. Linear response gave its harmonic phonons and their coupling to the electrons, with spin–orbit coupling, on a mesh that stands for a supercell 14 Å wide. The electrons' smearing of 0.4 eV, with which the phonons were calculated, can hide a weak charge-density wave. For the sums over the Fermi surface, the phonons and their coupling were interpolated onto a much denser mesh.", "By the Boltzmann equation, phonons give a perfect crystal 27.6 μΩ cm at 300 K, as the inverse of its mean conductivity. It is 35.8 in the plane of a and b, and 18.9 along c.", "Carriers, in PBEsol: a plasma energy of 0.54 eV, 0.02 states per eV per atom at the Fermi level, and a root mean square speed of 0.36 × 10⁶ m/s. The plasma energy is a root mean square over directions. It is 0.452 in the plane of a and b, and 0.693 along c. The density of states is averaged over much less than 0.1 eV, and a mean over that range differs from it.", "Scattering: λ = 0.01, and λ_tr = 0.01 with each collision counted by how much it turns the current. Half of λ_tr comes from phonons under 17.3 meV. The lifetime, by Drude's formula, is 599 fs.", "In μΩ cm, the resistivity is 1207 λ_tr over the square of the plasma energy in eV, times 0.95 for how fully 300 K excites the phonons, and times 1.04 for the rest: the current favours the states that scatter least, and the bands change within kT of the Fermi level. With only the temperature and the phonons' excitation changed, as in Ziman's formula, it rises by 0.364% per K at 300 K, and falls to 4.26 μΩ cm at 77 K, where that formula errs high. Half of the resistivity at 77 K comes from phonons under 13.4 meV.", "The mean free path, weighted by the current, is 223 nm. A square wire 8 nm wide along c, the best of three directions at right angles, would have 325 μΩ cm, if its walls scatter every electron diffusely. Wires in other directions may differ: in our two tests on cubic metals, they gave up to 7% more in NiAl, and about twice as much in ReO₃.", "By Drude's formula, the resistivity is scaled from the plasma energy on the Fermi surface's mesh to the converged one. The mean free path isn't scaled, and its change with the mesh isn't given. With an eighth of the points on the mesh for the Fermi surface, the resistivity comes out 6% lower, and changes by up to 7% along single directions, and the wire's differs by 1%. That is usually mostly the coarser mesh's own error, and no error bar. The density of states on the mesh for the Fermi surface is 16% below the converged one, so λ is probably about as much too low. The figure that is given for the states at the Fermi level is the converged one, and not the mesh's. The phonons' own mesh wasn't refined.", "The remaining notes are on the crystal's structure and ground state.", "Spin–orbit coupling takes the ground state's density of states at the Fermi level from 0.06 to 0.09 per eV per atom."], "on_the_method": {"known_error": "In our tests on 16 heavy metals it gave 0.6 to 1.3 times the measured resistivities, and typically 0.85 times. Those runs had passed the checks that this one failed."}}, "run_times": {"this_property": ["PBEsol single point (2 atoms, 7×7×7 k-mesh): 4 s on 4 vCPUs (Intel Xeon).", "PBEsol relaxation, 2 runs (2 atoms): 10 s (14×14×14 k-mesh, 5 steps) and 19 s (19×19×19 k-mesh, 4 steps) on 4 vCPUs (Intel Xeon).", "PBEsol+SOC DFPT electron–phonon coupling with its ground state, Boltzmann resistivity and Eliashberg equations (2 atoms, 12×12×12 k-mesh, 4×4×4 q-mesh, 28×28×28 fine k- and q-mesh): 15 min on 60 vCPUs (Intel Xeon).", "Together these used 15 vCPU-hours."]}}